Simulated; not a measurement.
{"formula": "Y2RuPtC", "space_group": "P4/mmm", "property": "magnetic ground state among collinear orders", "method": {"name": "r²SCAN", "program": "dft", "known_error": "On metals with no moment on V to Ni or in an f shell in our tests, it told rightly whether a magnet has a net moment or is an antiferromagnet in 4 of 7, gave moments to 7 of 18 that have no magnetic order, and made weak magnets' moments several times too large. Its competing phases and elements may have used any of our builds. Put on one zero, their energies agreed within 0.13 meV per atom in nine of ten, but about one magnetic run in fifty ended in another state."}, "notes": ["The moments are spins alone, and a site's is that within a sphere whose radius is about 0.4 of its atom's shortest bond.", "The values with spin–orbit coupling rest on a further run, with no atom moved and the spins started along c. All the others leave it out."], "caution": "Some of these results are doubtful; see the notes after them.", "values": {"magnetic_order": "antiferromagnetic", "kind_of_order_is_decided_in_this_method": false, "net_moment_μB_per_formula_unit": 0.0, "site_moments_μB": {"Ru": [0.17, -0.17]}, "with_spin_orbit": {"sizes_of_spin_moments_μB": {"Ru": 0.16}}, "without_it_on_the_same_k_points": {"sizes_of_spin_moments_μB": {"Ru": 0.17}}, "list_of_orders": [{"order": "the ground state's order (spins opposed in none of the Ru–Ru pairs at 3.82 Å and all at 4.92 Å)", "energy_meV_per_magnetic_atom": -7.6}, {"order": "spins opposed in all of the Ru–Ru pairs at 3.82 Å and none at 4.92 Å", "energy_meV_per_magnetic_atom": -1.7}, {"order": "parallel spins (0.1 μB on Ru)", "energy_meV_per_magnetic_atom": 0}, {"order": "no moments", "energy_meV_per_magnetic_atom": 15.0}]}, "structure": {"cell": {"a": 4.92, "c": 3.823}, "sites": [["Y", "2e", 0, 0.5, 0.5], ["Ru", "1a", 0, 0, 0], ["Pt", "1c", 0.5, 0.5, 0], ["C", "1b", 0, 0, 0.5]], "relaxed_in": "r²SCAN", "starting_structure": "a calculated one from the Alexandria database"}, "ground_state": {"method": "r²SCAN", "program": "dft", "energy_above_hull_meV_per_atom": 95}, "notes_on_the_results": {"notes": ["By their coarse meshes of k-points, the list's energies can be several meV off.", "The magnetic order is undecided, since the lowest states are too close to rank with confidence. The values are for one of them. Spins are parallel out to 3.82 Å, and opposed in all of the Ru–Ru pairs at 4.92 Å and in all at 6.23 Å. The spins form alternating (110) layers, 3.5 Å apart. Only some starts reach its moments, and DFT often gives such a metal moments that the real one lacks, so this one's may not be real.", "This is the lowest state found from seven collinear starts. The list's distances and energies, per Ru, are from rougher runs with fewer k-points, on the structure relaxed from parallel spins. With the full k-points, and relaxed only where that promised a gain, this state lies 2.7 meV per Ru below parallel spins. Relaxing this order promised next to no gain, so its structure is the one to which the parallel start relaxed."]}}